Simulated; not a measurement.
{"fragment": "MoO2I", "formula": "MoO2I", "face": "Mo(111)", "about": "Part of a network of reactions for the thermal atomic layer deposition of Mo on itself. The slab was cut from the crystal at rev-vdW-DF2's lattice (a = 3.149 Å), and is 9.7 Å thick, with its lowest 50% of atoms held. In rev-vdW-DF2 its surface energy is 8% above that of the lowest face that was tried, (110). In rev-vdW-DF2's tests of this slab with Cl, CO and an adatom, a finer k-mesh than the energies' moved an energy of adsorption by up to 0.03 eV (1.5%), a wider cell (where the site was the same) by 0.010 eV (0.6%), and more held layers by 0.06 eV (3.7%), where the percentages are of those energies' mean size.", "method": "Plane-wave PAW DFT. rev-vdW-DF2 made the structures and vibrations, from starts that learned potentials proposed, and r²SCAN+rVV10, optB88-vdW and RPBE are single points on those structures. optB88-vdW is close kin to rev-vdW-DF2, so their agreement shows little, and RPBE has no dispersion, so it binds large fragments too weakly. A star marks what is adsorbed. Each fragment is alone in its cell on a clean face, where a film that grows is crowded and rough. Energies are electronic, with no zero-point energy unless they say so. The slab is Mo84, with its lowest 42 atoms held, in a cell of 1.20 nm² by 25 Å, with a dipole correction. Its k-mesh is 2×2 shifted for structures and 3×3 shifted for energies, which are extrapolated from a Gaussian smearing of 0.2 eV. Each energy had a search for lower electronic states. rev-vdW-DF2's also tested for a magnet, and the other methods have spin only where it found one. Free molecules and solids were relaxed in rev-vdW-DF2 too, in cells and meshes of their own, and each method has one cutoff for them and the slab. Atoms count as bonded within 1.22 times the sum of their covalent radii plus 0.1 Å, and hollows of different stacking aren't told apart. Wavenumbers are with the slab held still, so by the reduced mass the stretch of a bond to one of its atoms is too low, by up to about half where that atom is much the lighter.", "search": "The learned potential PET-MAD relaxed 112 starts, which were made by docking it at random sites. It then tried 64 changes to the lowest. Another learned potential relaxed 144 more starts. DFT relaxed 7 of the proposed structures.", "known_errors": ["Against 9 binding energies of H, O and small molecules on Ru, Rh and Ir, derived from measurements, the mean absolute error was 0.33 eV (29% of the mean size) in rev-vdW-DF2, 0.49 (43%) in r²SCAN+rVV10, 0.33 (29%) in optB88-vdW and 0.29 (25%) in RPBE. In rev-vdW-DF2, all of them were too strong. RPBE's error is mostly that of NH₃ and two alkanes, which it binds too weakly or not at all. In rev-vdW-DF2, 7 differences between them of over 0.2 eV (0.61 on average) were 25% off, and 100% had the right sign. So rev-vdW-DF2 missed our pass mark (0.2 eV and 25%, with differences under 50% off and 85% right in sign). Trends between faces are barely tested. No measured case had a halogen, a precursor or a large ligand, or was on Mo or a compound.", "In all 26 whole reactions that were checked against tabulated enthalpies (of metal halides, carbonyls and RuO₄), all four methods put the way from the gaseous precursor to the film too far uphill, by a mean 1.6 to 1.9 eV a molecule (47% to 57% of the mean size). Their spread doesn't show this error, and how it's shared among the steps is unknown.", "A random 75 early fragments were searched again, about three times as hard and from another seed. In rev-vdW-DF2 that found a state over 0.1 eV lower (3% of a mean formation energy) in 6 of them, by at most 0.8 eV. The larger ones among them had had about 50 to 65 starts on PET-MAD, where later ones have 112."], "first_starts_that_became_something_else_on_PET-MAD": {"MoO2* + I*": 91}, "adsorption_energy_eV": {"reaction": "MoO2I(g) → MoO2I*", "unpaired_electrons_in_the_gas": 1, "rev-vdW-DF2": -7.1, "r²SCAN+rVV10": -7.62, "optB88-vdW": -7.0, "RPBE": -5.42, "range": "2.20 eV, 32% of their mean size (0.62 eV without RPBE)", "signs": "agree"}, "formation_energy_eV": {"reaction": "Mo(solid) + HI(g) + 2 H2O(g) → MoO2I* + 2.5 H2(g)", "rev-vdW-DF2": -5.35, "r²SCAN+rVV10": -5.72, "optB88-vdW": -5.56, "RPBE": -4.16, "range": "1.56 eV, 30% of their mean size (0.37 eV without RPBE)", "signs": "agree"}, "desorption": {"about": "Whole, by detailed balance with an ideal gas, assuming that every collision sticks with no barrier, on 15 sites a nm². It may react sooner. The adsorbate's atoms vibrate harmonically on a rigid slab, with imaginary modes and those under 50 cm⁻¹ raised to that, which understates the entropy of what is loosely bound.", "°C": [200, 300, 400], "rev-vdW-DF2_zero_point_change_on_adsorbing_eV": 0.03, "free_energy_of_adsorption_at_10_Pa_eV": {"rev-vdW-DF2": [-5.56, -5.25, -4.94], "r²SCAN+rVV10": [-6.08, -5.77, -5.47], "optB88-vdW": [-5.46, -5.15, -4.84], "RPBE": [-3.88, -3.57, -3.26]}, "log10_rate_constant_per_s": {"rev-vdW-DF2": [-55.5, -42.5, -33.4], "r²SCAN+rVV10": [-61.1, -47.1, -37.3], "optB88-vdW": [-54.4, -41.6, -32.6], "RPBE": [-37.6, -27.7, -20.8], "range": [23.5, 19.4, 16.5], "range_without_RPBE": [6.7, 5.5, 4.7]}}, "in_rev-vdW-DF2": {"bonded": "Mo to 7 Mo; I to 1 Mo; O to 2 Mo (×2)", "bonds_to_the_slab_Å": {"Mo1–Mo(s)": [2.49, 2.73, 2.84, 2.85, 2.97, 2.97, 3.21], "I2–Mo(s)": [2.72], "O3–Mo(s)": [2.02, 2.14], "O4–Mo(s)": [2.02, 2.13]}, "own_bonds_Å": {"Mo1–I2": 2.95, "Mo1–O3": 2.0, "Mo1–O4": 2.01}, "bader_charge_e": -1.76, "bader_charges_e": {"Mo1": 0.78, "I2": -0.38, "O3": -1.08, "O4": -1.08}, "work_function_eV": {"clean": 4.27, "with_it": 4.54}, "d_band_centre_of_the_bonded_atoms_when_clean_eV": -0.17, "largest_move_of_a_slab_atom_Å": 0.23, "wavenumbers_cm-1": "37 55 119 144 160 201 279 288 417 427 530 541", "poses_and_their_eV_above_it_on_the_structures_mesh": [["Mo to 7 Mo; I to 1 Mo; O to 2 Mo (×2)", 0.0], ["Mo to 7 Mo; I to 1 Mo; O to 2 Mo; O to 1 Mo", 0.0], ["Mo to 7 Mo; I to 1 Mo; O to 1 Mo (×2)", 0.19], ["Mo to 7 Mo; I to 3 Mo; O to 1 Mo; O to 2 Mo", 0.24], ["Mo to 7 Mo; I to 1 Mo; O to 2 Mo (×2)", 0.36]], "structure_Å": "Mo1 0.00 0.00 0.97; I2 -0.76 2.17 2.83; O3 1.84 0.73 1.26; O4 -1.90 -0.57 1.25; Mo(s) 0.05 -0.14 -1.52; Mo(s) -2.51 0.33 -0.58; Mo(s) 1.77 1.81 -0.59; Mo(s) 0.89 -2.61 -0.68; Mo(s) -1.60 -2.17 0.07; Mo(s) -0.85 2.45 0.13; Mo(s) 2.60 -0.71 0.07"}, "doubts": ["Some of these results are doubtful; see the notes after them."], "notes_on_the_results": {"doubts": ["It has a pose 0.33 eV lower in rev-vdW-DF2 that counts as broken, though its Mo–I distance is only 3.57 Å, so its energy depends on where a bond is taken to end.", "In DFT 2 of its 7 starts didn't stay whole, and the lowest of those became MoO2* + I*, so this minimum may be a high and short-lived one, whose energy is no guide to how strongly the face binds it."]}, "run_times": ["a search for a fragment's poses with the learned potential PET-MAD (88 atoms): 609 s on 16 vCPUs (Intel Xeon).", "relaxations with a learned potential, and not DFT (88 atoms): 29 s on one shared H100.", "rev-vdW-DF2 relaxation of a slab, 8 runs (84 to 88 atoms): 71 to 579 s each on 16 vCPUs (AMD EPYC, Intel Xeon).", "rev-vdW-DF2 single point on a slab, with a search for lower electronic states, 4 runs (84 to 88 atoms): 55 to 981 s each on 16 vCPUs (AMD EPYC, Intel Xeon).", "r²SCAN+rVV10 single point on a slab, with a search for lower electronic states, 2 runs (84 to 88 atoms): 183 to 265 s each on 16 vCPUs (AMD EPYC).", "optB88-vdW single point on a slab, with a search for lower electronic states, 2 runs (84 to 88 atoms): 81 to 163 s each on 16 vCPUs (Intel Xeon).", "RPBE single point on a slab, with a search for lower electronic states, 2 runs (84 to 88 atoms): 100 to 168 s each on 16 vCPUs (AMD EPYC, Intel Xeon).", "rev-vdW-DF2 force constants of an adsorbate by finite differences in the DFT code (88 atoms): 753 s on 16 vCPUs (Intel Xeon)."]}